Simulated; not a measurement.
{"formula": "LaVN3", "space_group": "P1", "property": "spin–orbit splittings at the band edges", "method": {"name": "r²SCAN with spin–orbit coupling", "program": "dft", "known_error": "In our tests on 11 semiconductors with no atom heavier than tellurium, r²SCAN's split-off energies were typically 5% under the measured ones (in Carrier and Wei, arXiv:cond-mat/0403409), while its gaps are usually too narrow, and its spin splittings have had only one test against measurement (Sakano et al., arXiv:1205.3005)."}, "notes": ["The bands, and so the gap, were made self-consistent with spin–orbit coupling, with no atom moved.", "Coordinates of k are in the reciprocal axes of the conventional cell."], "caution": "Some of these results are doubtful; see the notes after them.", "structure": {"cell": {"a": 3.616, "b": 5.977, "c": 6.25, "alpha": 106.29, "beta": 96, "gamma": 91}, "sites": [["La", "1a", 0, 0, 0], ["La", "1a", 0.0647, 0.5448, 0.4575], ["V", "1a", 0.5254, 0.5002, 0.9764], ["V", "1a", 0.5897, 0.0312, 0.479], ["N", "1a", -0.0029, 0.4365, 0.036], ["N", "1a", 0.1209, 0.048, 0.6126], ["N", "1a", 0.4158, 0.1611, 0.7761], ["N", "1a", 0.5198, 0.6774, 0.8028], ["N", "1a", 0.5505, 0.7415, 0.2881], ["N", "1a", 0.5533, 0.2165, 0.3125]], "relaxed_in": "r²SCAN", "starting_structure": "a calculated one from the Materials Project"}, "values": {"r²SCAN_gap_without_the_coupling_eV": 0.88, "r²SCAN_gap_with_the_coupling_eV": 0.87, "valence_top_at": "zone-boundary point k = (0.5, 0.5, −0.5)", "conduction_bottom_at": "near k = (0.03, −0.07, 0.01)", "valence_spin_splitting_meV": 0, "valence_spin_splitting_coefficient_α_eV_Å": 0.15, "conduction_spin_splitting_meV": 5, "conduction_spin_splitting_coefficient_α_eV_Å": "under 0.05"}, "ground_state": {"method": "r²SCAN", "program": "dft", "energy_above_hull_meV_per_atom": 52, "magnetic_order": "none"}, "notes_on_the_results": {"notes": ["r²SCAN's gap with the coupling, 0.87 eV, is well under HSE06's with spin–orbit coupling, 1.61, which can make the spin splittings many times too large.", "Without the coupling, neither edge is a threefold level that lies clear of the other bands, so no split-off energy is given.", "Spins at the valence edge: the band's two branches lie within 1 meV of each other. Near the zone-boundary point k = (0.5, 0.5, −0.5) they part by 2αk, with a linear coefficient α of 0.15 eV Å roughly along [3 2 2] and next to nothing across it. The spins keep mostly to one axis, roughly along [0 3 −2]. Their component along it makes up 99% of their squared length, with each direction of k weighted by its splitting squared. Rashba's pattern makes up 43% of the spins' squared length, with the same weights.", "Spins at the conduction edge: the band's two branches lie 5.1 meV apart. The edge lies 0.087 Å⁻¹ from Γ, where time reversal makes them meet, and under 1 meV lower than the band there. Near Γ they have no splitting that is linear in k, or one with a coefficient under 0.05 eV Å. The fit gives about 0.047, which is too small to be resolved here.", "The remaining notes are on the crystal's structure and ground state.", "At its size, the gap in r²SCAN is typically 20 to 40% too narrow, by our tests, and can be under half the real one."]}, "run_times": {"this_property": ["r²SCAN+SOC single point with band energies (10 atoms, 128 k-points, with a search for the band edges over many further k-points): 32 s on 16 vCPUs (AMD EPYC)."]}}